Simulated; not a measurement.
{"formula": "Ta3W", "space_group": "Immm", "property": "Bader charges", "method": {"name": "r²SCAN, with Bader's analysis of the density", "program": "our DFT code", "known_error": "In our tests on over 100 crystals, our DFT code's and VASP's mean charges of an element differed by 0.01 e in the median, and by about 0.3 e at most, in perchlorates, where our DFT code's match a calculation with all the electrons."}, "notes": ["Sites are numbered by element in the order of the structure's list, and are given only where an element's atoms differ by 0.05 e or more.", "A Bader charge is not an oxidation state: in a salt it's usually smaller, and in an alloy it also counts how the atoms share the space.", "Our own script averages the atoms' charges, and gives any maximum of the density on a bond between two like atoms of a non-metal or metalloid to those atoms.", "Electrons between the atoms, as in an electride, count as an atom's unless the density has a maximum there.", "The values leave out spin–orbit coupling."], "structure": {"cell": {"a": 3.258, "b": 4.622, "c": 9.263}, "sites": [["Ta", "2a", 0, 0, 0], ["Ta", "4j", 0.5, 0, 0.2593], ["W", "2c", 0.5, 0.5, 0]], "relaxed_in": "r²SCAN", "starting_structure": "a calculated one from the Alexandria database"}, "values": {"mean_charges_e": {"Ta": 0.3, "W": -0.91}, "charges_of_unlike_sites_e": {"Ta1": 0.41, "Ta2": 0.25}, "mean_basin_volumes_Å3": {"Ta": 16.6, "W": 19.9}}, "ground_state": {"method": "r²SCAN", "program": "our DFT code", "energy_above_hull_meV_per_atom": 0, "magnetic_order": "none"}, "run_times": {"this_property": ["Our DFT code, r²SCAN single point with Bader charges (4 atoms, 3,000 k-points): 35 s on 4 vCPUs (AMD EPYC)."]}}